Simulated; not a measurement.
{"formula": "InSn2Bi", "space_group": "I4/mmm", "property": "orbital make-up of the electronic states", "method": {"name": "r²SCAN+rVV10, with Löwdin's projections of the states", "program": "our DFT code", "known_error": "In our tests on 61 crystals, our DFT code and VASP agreed within 0.05 eV on a centre and 1 point on a share nine times in ten, but another choice of orbitals often changes a share by 10 to 60% of itself, and typically moves a centre by 0.1 eV, or by 0.3 for an early metal's d and 0.7 for a metal's p."}, "notes": ["Our DFT code projects the states on free atoms' orbitals, made orthogonal by Löwdin's method, and our own script averages over energy, so counts and shares are approximate.", "A shell's centre is the mean energy of the middle 80% of its filled states, over all its element's atoms, and its marks are the means around their 10% and 90% points. Its count includes its share of the bonds, so a formally empty shell has one too.", "Energies are from the Fermi level, and states are counted down to −17 eV. A shell may have gaps between its marks, so its centre is a mean and needn't be a level. Weight in a distant band can pull a mark far out, and the centre too.", "Densities of states are of both spins, and are converged to about 5%, except beside narrow peaks and in dips. Those at the Fermi level are averaged over about 0.1 eV, so beside a steep edge they take in its tail.", "The rest of the states lies in shells that aren't named, such as most elements' outer s, or in no orbital, as between the atoms.", "These states are calculated without spin–orbit coupling, which would split Bi 6p, In 5p and Sn 5p."], "caution": "The crystal's structure or ground state is in some doubt; see the notes after the results.", "values": {"filled_shells": {"In 5s": {"electrons_per_atom": 1.3, "centre_eV": -5.17, "lower_mark_eV": -8.6, "upper_mark_eV": -1.8}, "In 5p": {"electrons_per_atom": 1.9, "centre_eV": -3.42, "lower_mark_eV": null, "upper_mark_eV": -0.5}, "Sn 5s": {"electrons_per_atom": 1.5, "centre_eV": -6.89, "lower_mark_eV": -9.4, "upper_mark_eV": -2.5}, "Sn 5p": {"electrons_per_atom": 2.4, "centre_eV": -2.77, "lower_mark_eV": -8.0, "upper_mark_eV": -0.5}, "Bi 6s": {"electrons_per_atom": 1.7, "centre_eV": -10.91, "lower_mark_eV": -11.9, "upper_mark_eV": -5.3}, "Bi 6p": {"electrons_per_atom": 3.1, "centre_eV": -2.84, "lower_mark_eV": -7.2, "upper_mark_eV": -0.5}}, "states_at_the_fermi_level_per_eV_per_atom": 0.59, "mean_states_per_eV_per_atom_in_ranges_from_the_fermi_level": {"−1.5 to 0 eV": 0.58, "−0.3 to 0 eV": 0.56, "0 to 0.3 eV": 0.59, "0 to 1.5 eV": 0.48}, "shares_at_the_fermi_level_percent": {"Sn 5p": 42, "Bi 6p": 28, "In 5p": 15, "Sn 5s": 7, "In 5s": 4, "Bi 6s": 2, "the rest": 2}, "states_at_the_fermi_level_per_eV_per_atom_of_its_element": {"In 5s": 0.097, "In 5p": 0.36, "Sn 5s": 0.088, "Sn 5p": 0.5, "Bi 6s": 0.037, "Bi 6p": 0.66}}, "structure": {"cell": {"a": 6.174, "c": 6.148}, "sites": [["In", "2a", 0, 0, 0], ["Sn", "4c", 0, 0.5, 0], ["Bi", "2b", 0, 0, 0.5]], "relaxed_in": "r²SCAN+rVV10", "starting_structure": "a calculated one from the Alexandria database"}, "ground_state": {"method": "r²SCAN+rVV10", "program": "our DFT code", "energy_above_hull_meV_per_atom": 107, "magnetic_order": "none"}, "notes_on_the_results": {"notes": ["Part of In 5p lies far down, among the s bands, which pull its lower mark down to −10.0 eV, so that isn't given as a value.", "Within 1.5 eV of the Fermi level the density of states, per eV and atom and averaged over about 0.1 eV, is highest (0.64) at the lower end of that range. Within 1.5 eV of the Fermi level it is lowest (0.39) at the upper end of that range.", "The remaining notes are on the crystal's structure and ground state.", "The crystal's relaxation began in space group Cm with 4 atoms in the primitive cell, and ended within 0.03 Å of the higher symmetry of space group I4/mmm.", "Started from a learned potential's guess instead, DFT relaxes the crystal into another form, with space group Cm and 28.47 Å³ per atom, which is 31 meV per atom lower, and which the energy above the hull doesn't count."]}, "run_times": {"this_property": ["Our DFT code, r²SCAN+rVV10 single point with density of states (4 atoms, 8×8×8 k-mesh, 15×15×15 k-mesh for the density of states): 25 s on 16 vCPUs (AMD EPYC)."]}}